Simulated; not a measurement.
{"formula": "NbCrGa", "space_group": "Amm2", "property": "Bader charges", "method": {"name": "r²SCAN, with Bader's analysis of the density", "program": "our DFT code", "known_error": "In our tests on over 100 crystals, our DFT code's and VASP's mean charges of an element differed by 0.01 e in the median, and by about 0.3 e at most, in perchlorates, where our DFT code's match a calculation with all the electrons."}, "notes": ["Sites are numbered by element in the order of the structure's list, and are given only where an element's atoms differ by 0.05 e or more.", "A Bader charge is not an oxidation state: in a salt it's usually smaller, and in an alloy it also counts how the atoms share the space.", "Our own script averages the atoms' charges, and gives any maximum of the density on a bond between two like atoms of a non-metal or metalloid to those atoms.", "Electrons between the atoms, as in an electride, count as an atom's unless the density has a maximum there.", "The remaining notes are on the crystal's structure and ground state.", "r²SCAN puts the magnetic metals Cr, Fe and Co too low in energy beside many of their compounds, so one that has been made can seem unstable, most of all where that element is among its competing phases.", "r²SCAN can give a metal moments that are too large, or that the real one lacks, and can choose the wrong order."], "caution": "The crystal's structure or ground state is in some doubt; see the notes after the results.", "structure": {"cell": {"a": 8.038, "b": 5.034, "c": 8.946}, "sites": [["Nb", "4c", 0.184, 0, 0], ["Nb", "4c", 0.3095, 0, 0.3388], ["Cr", "4c", 0.2394, 0, 0.6771], ["Cr", "4d", 0, 0.2409, 0.2494], ["Ga", "2a", 0, 0, 0.4944], ["Ga", "2b", 0.5, 0, 0.8416], ["Ga", "4e", 0.5, 0.2453, 0.0863]], "relaxed_in": "r²SCAN", "starting_structure": "a calculated one from the Alexandria database"}, "values": {"mean_charges_e": {"Nb": 0.64, "Cr": -0.02, "Ga": -0.61}, "charges_of_unlike_sites_e": {"Cr1": 0.0, "Cr2": -0.05, "Ga1": -0.78, "Ga2": -0.56, "Ga3": -0.56}, "mean_basin_volumes_Å3": {"Nb": 16.5, "Cr": 13.1, "Ga": 15.6}}, "ground_state": {"method": "r²SCAN", "program": "our DFT code", "energy_above_hull_meV_per_atom": 127, "magnetic_order": "antiferromagnetic"}, "notes_on_the_results": {"notes": ["The remaining notes are on the crystal's structure and ground state.", "In its magnetic order, a distortion strains the crystal by up to 0.5% and shifts atoms by up to 0.03 Å, which is averaged out in the structure that is given."]}, "run_times": {"this_property": ["Our DFT code, r²SCAN single point with Bader charges (24 atoms, 240 k-points, spin-polarised): 3.0 min on 16 vCPUs (AMD EPYC)."]}}